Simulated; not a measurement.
{"material": "rutile TiO₂ with 2 La for Ti and 2 interstitial H in 8 formula units, in the lowest arrangement found, stress-free", "wanted": "its permittivity, soft modes and gap, as a capacitor's dielectric", "series": ["rutile TiO₂ with 2 M for Ti and 2 interstitial H in 8 formula units, in the lowest arrangement found, stress-free: M changes", "rutile TiO₂ with 2 La for Ti in 8 formula units, made neutral, in the lowest arrangement found, stress-free: what makes it neutral changes", "rutile TiO₂ with n times 1 La for Ti and 1 interstitial H, in the lowest arrangement found, stress-free: the share changes"], "method": "Plane-wave PAW DFT in VASP 6.6.1 (a patched build, r10 and r13), at 0 K and without spin, in a neutral periodic cell, Ti₆La₂H₂O₁₆. It has a cutoff of 600 eV, mostly the GW potentials, a correction for Pulay stress, and 16 k-points, moved a quarter of a step off Γ. The learned potential PET-MAD relaxed all 264 distinct arrangements of the added and missing atoms. It then searched for distortions from 222 shaken starts, and PBEsol relaxed its lowest 7 minima and went on from the lowest. The arrangements had two searches, of which the second and longer favoured symmetric ones, and replaced the first only if PBEsol put it 3 meV per formula unit lower. Each functional relaxed the atoms and the lattice itself, and went on downhill wherever a vibration at Γ was unstable, alone or with a strain, whose stiffness was taken from the learned potential. So only distortions with this cell's period were tried. PBEsol had put another form of the rutile cell, with 10.0% less volume, within 28 meV per formula unit of its own, so r²SCAN+rVV10 and the LDA then relaxed it too. Since the functionals then had different forms of the rutile cell, PBEsol relaxed another functional's form too. That gave no minimum of this phase over 0.5 meV per formula unit below the one that each functional already had, which may be such a form itself. Each functional's values are for the lowest minimum of this phase that it reached, to within 0.5 meV per formula unit, and any force constants that it takes from PBEsol are for PBEsol's own relaxation of that form or of its start. Force constants are by central differences: along all 75 directions in PBEsol, and along the soft and polar ones (18 in r²SCAN+rVV10 and 17 in the LDA) in the others, with PBEsol's between the rest. Optical permittivities and Born charges are by perturbation theory, which VASP doesn't have for meta-GGAs. So each permittivity that is labelled r²SCAN+rVV10 has that functional's structure and forces, but PBEsol's optical part and Born charges on that structure. For fields of 1 MV/cm, the atoms are relaxed at fixed strain under the field's forces on their zero-field Born charges, with the symmetry that the field leaves. Gaps are on a finer mesh through Γ. A hybrid's is for the r²SCAN+rVV10 structure, as PBEsol's gap there plus the hybrid's change from it on a coarse mesh. The dielectric-dependent hybrid is PBE0 with its share of exact exchange set to 1 over PBEsol's mean optical permittivity there.", "definitions": "Permittivities are relative and at fixed strain, for one domain with classical ions at 0 K, and have no part from moving walls, hopping defects or carriers. a, b and c are the conventional axes of the ideal rutile structure, as this cell deforms them. Where it shears them, values along a, b and c are along the three perpendicular directions that lie nearest to them. A mean is a third of the trace. A numerical range is for every force constant being 0.1 eV/Å² stiffer or softer, and a permittivity is given as over a value where a direction that carries a dipole is too flat to resolve. The permittivity between two fields is the change in electric displacement over the change in field, each applied to the relaxed cell. An axis's soft mode is the lowest transverse vibration that gives at least a tenth of the ions' permittivity along it, or else the one that gives most. Where several give about a tenth, a slight change in the forces can change which that is. A negative frequency is an imaginary one. A polar distortion is one that allows a polarisation which the ions on their ideal sites wouldn't, and may be only a dopant's off-centring. Shifts are from the nearest ideal sites, less the anions' mean shift. Their polarisation has no part from the electrons, and includes that of the atoms that move around a dopant or vacancy, which isn't ferroelectricity. Space groups hold within 0.012 Å, and coordinations are Hoppe's effective ones. A cell's framework is the bonds of the cations on Ti's sites, up to 1.3 times each one's mean length. The cell counts as its phase while it keeps most of the ideal framework's bonds, gains few others, and keeps roughly its shape, so it may be tilted, distorted, or rebuilt around a dopant.", "known_errors": ["Against measurements, where the first method is judged by marks that were set beforehand. In these checks alone, a cell with any polar distortion counts as having a 1/ε of 0, since none of the measured crystals is ferroelectric.", "1/ε of rutile, anatase, SnO₂ and GeO₂ at room temperature, in r²SCAN+rVV10, PBEsol and the LDA: 7 values are off by a mean 27%, 31% and 21%, or with signs −23%, −31% and −19% (mark 20%). That misses.", "1/ε of rutile, titanates and BaZrO₃ under 50 K, in r²SCAN+rVV10, PBEsol and the LDA: 6 values are off by a mean 32%, 49% and 31%, or with signs −27%, −49% and −2.7% (mark 20%). That misses.", "1/ε between undoped oxides or their axes, in r²SCAN+rVV10, PBEsol and the LDA: 20 changes are off by 23%, 24% and 26% of their mean size (mark 50%); the sign is right in 20, 20 and 20 of 20 (mark 80%). That passes. Scored again afterwards, with each polar cell's own permittivity: 20 changes are off by 24%, 26% and 26% of their mean size; the sign is right in 20, 19 and 20 of 20.", "1/ε with doping or alloying, in rutile, perovskites and MgO, where Al in rutile has only a sign, in r²SCAN+rVV10, PBEsol and the LDA: 7 changes are off by 132%, 122% and 136% of their mean size (mark 50%); the sign is right in 8, 5 and 7 of 10 (mark 80%). That misses. Scored again afterwards, with each polar cell's own permittivity: 7 changes are off by 62%, 72% and 63% of their mean size; the sign is right in 8, 6 and 7 of 10.", "SrTiO₃'s permittivity between ±1 MV/cm at room temperature, from a fit that is probably extrapolated, and which of two directions in rutile a field lowers more, in r²SCAN+rVV10, PBEsol and the LDA: 1 value is off by 39%, 54% and 17%, or with signs 39%, 54% and 17% (mark 30%); the sign is right in 1, 1 and 1 of 1 (mark 100%). That misses.", "Undoped oxides' soft modes at room temperature, in r²SCAN+rVV10, PBEsol and the LDA: 11 values are off by a mean 17%, 27% and 15%, or with signs −14%, −27% and −9% (mark 15%). That misses.", "Undoped oxides' lattice constants at room temperature, in r²SCAN+rVV10, PBEsol and the LDA: 12 values are off by a mean 0.2%, 0.3% and 1.2%, or with signs −0.2%, −0.3% and −1.2% (mark 0.5%). That passes.", "Undoped oxides' optical permittivity, which for the first method is PBEsol's on its structure, in r²SCAN+rVV10, PBEsol and the LDA: 7 values are off by a mean 15%, 16% and 15%, or with signs 15%, 16% and 15% (mark 10%). That misses.", "Undoped oxides' gaps, mostly optical ones, in HSE06, the dielectric-dependent hybrid, r²SCAN+rVV10, PBEsol and the LDA: 18 values are off by a mean 8%, 6%, 29%, 42% and 40%, or with signs −2.6%, 3.0%, −29%, −42% and −40% (mark 10%); 11 changes are off by 38%, 20%, 38%, 48% and 43% of their mean size (mark 50%); the sign is right in 10, 11, 10, 9 and 10 of 11 (mark 80%). That passes.", "Undoped rutile TiO₂ is much too soft here. Its permittivity in r²SCAN+rVV10 is about 270 along a and 440 along c, against a measured 90 and 167 at room temperature, and 115 and 251 at 4 K (Samara and Peercy). So it probably turns polar too readily with strain or dopants. In PBEsol even the stress-free crystal distorts, by its vibration at (½, ½, ¼), which the real one doesn't.", "A ferroelectric cell's permittivity is that of one frozen domain. So a dopant or strain that makes it more polar can lower it here, and yet raise it at room temperature, by bringing the Curie point nearer. No such permittivity has a check against measurements.", "A finer k-mesh moved a soft mode's force constant by up to 0.1 eV/Å² in rutile, anatase and SrTiO₃, which is about 3% of a permittivity of 100, and 30% of one of 1,000. Equivalent axes can differ by as much. Four cases were repeated whole on finer meshes, which moved their gaps by under 1%.", "In the first 63 repeats in Quantum ESPRESSO, with other potentials, PBEsol's 1/ε differed by a median 3%. Soft crystals differed more: KTaO₃'s permittivity was about 330 here and 2,500 there, and BaO's 109 and 75.", "A doped cell is one arrangement, and not an average over them. So the arrangement, and the cell's shape, can decide the sign of a change, and of a trend with the share.", "The learned potential slightly favours polar forms. Of the first 135 cells that were searched again from another seed, two ended lower, by 1 and 4 meV per formula unit. "], "doubts": ["Some of these results are doubtful; see the notes after them."], "static_permittivity_along_a_b_c": {"r²SCAN+rVV10": [30.7, 58.8, 73.1], "PBEsol": [31.0, 36.2, 36.2], "LDA": [28.3, 42.9, 50.9]}, "mean_static_permittivity": {"r²SCAN+rVV10": 54.2, "PBEsol": 34.5, "LDA": 40.7}, "principal_static_permittivities": {"r²SCAN+rVV10": [21.3, 34.3, 107], "PBEsol": [12.0, 36.0, 55.4], "LDA": [21.7, 29.9, 70.5]}, "optical_permittivity_along_a_b_c": {"PBEsol on the r²SCAN+rVV10 structure": [5.42, 5.59, 6.05], "PBEsol": [4.99, 5.13, 5.53], "LDA": [5.58, 5.74, 6.2]}, "along each form's most polarisable axis (c in r²SCAN+rVV10 and the LDA, by r²SCAN+rVV10's values; c in PBEsol)": {"static_permittivity's_numerical_range": {"r²SCAN+rVV10": [64.4, 88.4], "PBEsol": [35.6, 36.9], "LDA": [48.7, 53.5]}, "permittivity_between_fields_of_±1_MV_per_cm": {"r²SCAN+rVV10": 80.3, "PBEsol": 36.2, "LDA": 51.1}, "polarisation_gained_in_each_field_uC_per_cm2": {"r²SCAN+rVV10": [8.72, 5.33], "PBEsol": [2.99, 3.24], "LDA": [4.5, 4.38]}, "energy_stored_in_each_field_J_per_cm3": {"r²SCAN+rVV10": [4.74, 2.51], "PBEsol": [1.47, 1.63], "LDA": [2.26, 2.18]}}, "soft_mode_along_a_b_c_per_cm": {"r²SCAN+rVV10": [103, 68, 68], "PBEsol": [143, 133, 231], "LDA": [115, 157, 109]}, "its_share_of_the_ions'_permittivity": {"r²SCAN+rVV10": [0.14, 0.25, 0.45], "PBEsol": [0.12, 0.1, 0.11], "LDA": [0.14, 0.21, 0.11]}, "the_cell's_lowest_and_highest_optical_vibration_per_cm": {"PBEsol": [93, 3371]}, "gap_eV": {"r²SCAN+rVV10": 2.98, "PBEsol": 2.84, "LDA": 2.65, "HSE06": 4.18, "dielectric-dependent hybrid": 4.23}, "dielectric-dependent_hybrid's_share_of_exact_exchange": 0.176, "space_group": {"r²SCAN+rVV10": "P1, whose arrangement is itself polar", "PBEsol": "P1, with a polar distortion", "LDA": "P1, whose arrangement is itself polar"}, "a_b_c_A": {"r²SCAN+rVV10": [4.426, 4.977, 3.339], "PBEsol": [5.086, 5.417, 3.028], "LDA": [4.332, 4.921, 3.311]}, "angles_deg": {"r²SCAN+rVV10": [81.0, 94.2, 93.6], "PBEsol": [94.6, 94.8, 74.5], "LDA": [80.4, 94.0, 93.7]}, "volume_per_formula_unit_A3": {"r²SCAN+rVV10": 36.18, "PBEsol": 39.99, "LDA": 34.66}, "mean_polar_shift_of_Ti_along_a_b_c_A": {"r²SCAN+rVV10": [0.044, -0.08, -0.104], "PBEsol": [-0.032, -0.034, 0.082], "LDA": [0.037, -0.109, -0.085]}, "polarisation_of_the_ions'_shifts_by_formal_charges_uC_per_cm2": {"r²SCAN+rVV10": 16.3, "PBEsol": 11.3, "LDA": 18.3}, "what_explains_them_in_r²SCAN+rVV10": {"by_element": {"La": {"mean_bond_A": 2.475, "shortest_bond_A": 2.303, "coordination": 7.2, "largest_shift_A": 0.84, "mean_PBEsol_born_charge_along_a_b_c_e": [4.71, 4.41, 4.63]}, "Ti": {"mean_bond_A": 1.921, "shortest_bond_A": 1.748, "coordination": 5.0, "largest_shift_A": 1.09, "mean_PBEsol_born_charge_along_a_b_c_e": [4.61, 5.07, 5.77]}, "O": {"largest_shift_A": 0.79, "mean_PBEsol_born_charge_along_a_b_c_e": [-2.42, -2.52, -2.81]}, "H": {"mean_bond_A": 0.98, "shortest_bond_A": 0.976, "coordination": 1.0, "largest_shift_A": 0.76, "mean_PBEsol_born_charge_along_a_b_c_e": [0.82, 0.51, 0.5]}}, "framework's_bonds": {"ideal": 48, "lost": 3, "new": 5}, "valence_edge": {"over_the_mean_potential_at_the_oxygen_cores_eV": 122.35, "elements'_shares": {"O": 0.93, "Ti": 0.05}}, "conduction_edge": {"over_the_mean_potential_at_the_oxygen_cores_eV": 125.34, "elements'_shares": {"Ti": 0.92, "O": 0.07}}}, "changes": {"from": "rutile TiO₂, stress-free", "1000 over the mean static permittivity": {"r²SCAN+rVV10": 15.4, "PBEsol": 26.9, "LDA": 20.5, "methods_agree_on_the_sign": "yes"}, "the permittivity between fields of ±1 MV/cm along the most polarisable axis": {"r²SCAN+rVV10": -223.7, "PBEsol": -378.8, "LDA": -220.9, "methods_agree_on_the_sign": "yes"}, "the gap, in eV": {"r²SCAN+rVV10": 0.77, "PBEsol": 0.97, "LDA": 0.81, "HSE06": 0.78, "dielectric-dependent hybrid": 1.23, "methods_agree_on_the_sign": "yes"}}, "r²SCAN+rVV10_structure": {"cell_A": [[4.278, 4.818, 0.225], [4.563, -5.101, -0.561], [-4.203, -0.368, -6.488]], "fractional_positions": {"La": "0.4536 0.9452 0.7141; 0.5826 0.0411 0.2905", "Ti": "0.1492 0.6293 0.2326; 0.8448 0.4226 0.7701; 0.2465 0.3794 0.5684; 0.0281 0.0732 0.0748; 0.7694 0.5928 0.4334; 0.4977 0.4943 0.0051", "O": "0.2964 0.2400 0.7597; 0.4215 0.6112 0.7813; 0.0775 0.6648 0.4634; 0.4703 0.7206 0.4206; 0.1609 0.3264 0.2764; 0.1513 0.9047 0.2348; 0.1993 0.5403 0.0003; 0.8999 0.1275 0.8032; 0.8345 0.6633 0.7085; 0.5328 0.2639 0.5761; 0.9263 0.3375 0.5332; 0.5672 0.3623 0.2052; 0.2491 0.9627 0.9540; 0.7402 0.0145 0.0434; 0.6941 0.7308 0.2322; 0.8038 0.4721 0.9996", "H": "0.0329 0.1179 0.7735; 0.1670 0.8145 0.8956"}}, "notes_on_the_results": {"doubts": ["The rutile cell ends in another form in PBEsol than in r²SCAN+rVV10 and the LDA, so their values are for different structures, in which some distances differ by about 1.2 Å or more, even at one volume.", "From some starts the learned potential relaxed the rutile cell into another structure, which it put about 18 meV per formula unit lower, so that cell is probably only metastable.", "The rutile cell may be better seen as another phase, since in r²SCAN+rVV10 1 of its Ti's octahedra has twisted into a trigonal prism.", "The rutile cell may be better seen as another phase, since in the LDA 2 of its Ti's octahedra have twisted into trigonal prisms.", "The rutile cell is partly rebuilt, since in r²SCAN+rVV10 its framework has 5 bonds that the ideal phase lacks.", "The rutile cell is partly rebuilt, since in PBEsol its framework has 2 bonds that the ideal phase lacks.", "The rutile cell is partly rebuilt, since in the LDA its framework has 6 bonds that the ideal phase lacks.", "The functionals end in different forms of the rutile cell, whose framework's bonds number 50 in r²SCAN+rVV10, 45 in PBEsol and 51 in the LDA.", "In r²SCAN+rVV10, PBEsol and the LDA the cell is polar, so its permittivity may be a frozen ferroelectric's, and far from that at room temperature."]}, "run_times": ["a search with the learned potential PET-MAD, 2 runs (26 atoms): 338 to 347 s each on 16 vCPUs (AMD EPYC, Intel Xeon).", "a search with the learned potential PET-MAD, 2 runs (26 atoms): 414 to 556 s each on 32 vCPUs (AMD EPYC).", "PBEsol relaxation in VASP, 17 runs (26 atoms): 179 to 1,022 s each on 16 vCPUs (AMD EPYC, Intel Xeon).", "PBEsol forces on displaced atoms in VASP, 34 runs (26 atoms): 656 to 1,849 s each on 16 vCPUs (AMD EPYC, Intel Xeon).", "r²SCAN+rVV10 relaxation in VASP, 9 runs (26 atoms): 719 to 2,336 s each on 16 vCPUs (AMD EPYC, Intel Xeon).", "PBEsol permittivity and Born charges by perturbation theory in VASP, 4 runs (26 atoms): 1,228 to 1,716 s each on 16 vCPUs (AMD EPYC, Intel Xeon).", "r²SCAN+rVV10 forces on displaced atoms in VASP, 30 runs (26 atoms): 596 to 1,773 s each on 16 vCPUs (AMD EPYC, Intel Xeon).", "LDA relaxation in VASP, 5 runs (26 atoms): 186 to 1,318 s each on 16 vCPUs (AMD EPYC, Intel Xeon).", "LDA forces on displaced atoms in VASP, 12 runs (26 atoms): 229 to 1,197 s each on 16 vCPUs (AMD EPYC, Intel Xeon).", "r²SCAN+rVV10 relaxation under constant forces in VASP, 4 runs (26 atoms): 1,187 to 2,135 s each on 16 vCPUs (AMD EPYC, Intel Xeon).", "r²SCAN+rVV10 levels on a fine mesh in VASP (26 atoms): 785 s on 16 vCPUs (AMD EPYC).", "PBEsol relaxation under constant forces in VASP, 2 runs (26 atoms): 282 to 291 s each on 16 vCPUs (Intel Xeon).", "PBEsol levels on a fine mesh in VASP, 4 runs (26 atoms): 320 to 569 s each on 16 vCPUs (AMD EPYC).", "LDA permittivity and Born charges by perturbation theory in VASP (26 atoms): 2,673 s on 16 vCPUs (Intel Xeon).", "LDA relaxation under constant forces in VASP, 2 runs (26 atoms): 384 to 459 s each on 16 vCPUs (AMD EPYC, Intel Xeon).", "LDA levels on a fine mesh in VASP (26 atoms): 347 s on 16 vCPUs (AMD EPYC).", "HSE06 single point in VASP, 3 runs (26 atoms): 581 to 830 s each on 32 vCPUs (Intel Xeon).", "dielectric-dependent hybrid single point in VASP (26 atoms): 801 s on 32 vCPUs (Intel Xeon).", "a relaxation with the learned potential PET-MAD (26 atoms): 51 s on 8 vCPUs (Intel Xeon)."]}